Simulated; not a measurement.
{"formula": "W2MoSe6", "space_group": "P-6m2", "property": "point defect", "of": {"defect": "W vacancy"}, "method": {"name": "HSE06 supercell at one k-point, with the atoms held where r²SCAN+rVV10 left them after a search in PBEsol, and corrected for its size", "program": "VASP 6.6.1, with our DFT code for the band gap and the permittivities, and pydefect 0.10.1 for the correction"}, "notes": ["Charges from +2 to −4 were calculated, in a supercell of 81 atoms whose images lie 9.9 Å apart. There, at one mean-value k-point, away from Γ, VASP relaxed 44 defect structures with PBEsol, and then, with r²SCAN+rVV10, the best at each charge that the defect held. A relaxation stops, often at its first step in the second functional, once it is predicted to gain under 4 meV more in the first or 8 meV in the second, and that gain is counted. One that runs out of steps may have up to 50 meV left. The size correction (after Kumagai and Oba) uses a static permittivity of 5.6 to 14.7 by axis.", "The remaining notes are on the crystal's structure and ground state.", "The gap in r²SCAN+rVV10 is typically 20 to 30% too narrow, by our tests."], "caution": "Some of these results are doubtful; see the notes after them.", "values": {"stable_charges": null, "transition_levels": null}, "structure": {"cell": {"a": 3.301, "c": 20.302}, "sites": [["W", "2g", 0, 0, 0.3232], ["Mo", "1c", "1/3", "2/3", 0], ["Se", "2g", 0, 0, 0.0817], ["Se", "2h", "1/3", "2/3", 0.2412], ["Se", "2h", "1/3", "2/3", 0.4052]], "relaxed_in": "r²SCAN+rVV10", "starting_structure": "a calculated one from the Alexandria database"}, "ground_state": {"method": "r²SCAN+rVV10", "program": "our DFT code", "energy_above_hull_meV_per_atom": 11, "magnetic_order": "none"}, "notes_on_the_results": {"notes": ["VASP then ran HSE06 on six of the defect's structures and on the perfect cell, with the atoms held. Those are the states that were stable in r²SCAN or might become so, and the hybrid hasn't tested any other charge. The valence-band top is the perfect cell's highest level, moved by r²SCAN's step from its k-point to the true top, and the gap of 1.5 eV is HSE06's by our DFT code. These values leave out spin–orbit coupling, which narrows the ground state's gap by 0.08 eV.", "Its levels in HSE06 aren't settled, since not every run finished soundly.", "Counting from the valence-band top, the study from r²SCAN+rVV10's energies, in the same gap, has (0/−1) at 0.65 eV; (−1/−2) at 0.95 eV; (−2/−4) at 1.05 eV. Not all of that study's levels are settled.", "These further numbers aren't settled. A state at a charge of −3 isn't counted, since some of the charge is in a band. If it is counted, then by HSE06's own states, at +1, 0, −1, −2 and −3, (+1/0) lies 0.03 eV above the valence-band top, (0/−1) lies 0.72 eV above the valence-band top and (−1/−3) lies 0.37 eV below the conduction-band bottom. The energy of so spread an electron depends on the cell. At its one k-point, the perfect crystal's lowest empty level lies 0.28 eV above the conduction-band bottom, and the electron gains up to 0.08 eV by exchange with itself.", "The remaining notes are on the crystal's structure and ground state.", "The crystal lies 11 meV per atom above another structure of this formula, one from our own calculations in space group Cmcm."], "on_the_method": {"known_error": "This sort of defect wasn't checked systematically, but donors' levels deeper than 0.1 eV were 0.3 eV from measured ones on average, and anion vacancies' 0.5 eV."}}, "run_times": {"this_property": ["Our DFT code, r²SCAN single point, 2 runs (9 atoms): 13 s (98 k-points) and 17 s (242 k-points) on 4 vCPUs (AMD EPYC).", "Our DFT code, r²SCAN single point with band energies, 2 runs (9 atoms, 98 k-points): 18 s (bands at 23 k-points) and 23 s (bands at 47 k-points) on 4 vCPUs (AMD EPYC).", "Our DFT code, HSE06 single point with band energies (9 atoms, 128 k-points, bands at 3 k-points): 95 s on 16 vCPUs (Intel Xeon).", "Our DFT code, r²SCAN single point with band energies (9 atoms, 162 k-points, bands at 4 k-points): 18 s on 4 vCPUs (Intel Xeon).", "Our DFT code, r²SCAN DFPT Γ-point phonons, permittivity and Born charges with their ground state (9 atoms, 200 k-points, further k-points of its own for the field's response): 99 s on 16 vCPUs (Intel Xeon).", "pydefect, finite-size charge corrections, 45 runs: 2 to 5 s each on 4 vCPUs, summing to 2.2 min.", "Its runs, timed or not, include those on the perfect crystal, and the semilocal search for the defect's structures."]}}